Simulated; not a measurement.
{"formula": "Sc3As2P", "space_group": "P-3m1", "property": "plasma frequency and Fermi velocity", "method": {"name": "r²SCAN", "program": "The DFT code and BoltzTraP2 26.3.1", "known_error": "In our tests on 28 metals, its plasma frequencies missed the measured ones by 13% in the median and were mostly too high, most of all in the magnets Fe and FeSn, at 1.7 and 2.6 times the measured."}, "notes": ["BoltzTraP2 interpolated the bands from 204 irreducible k-points. The sums over the Fermi surface are at 300 K, without spin–orbit coupling. The plasma frequency is Drude's, unscreened. All electrons are taken to have one mean free path λ, which isn't calculated. Correlations that make electrons heavier are left out."], "structure": {"cell": {"a": 3.833, "c": 9.395}, "sites": [["Sc", "1a", 0, 0, 0], ["Sc", "2d", "1/3", "2/3", 0.3397], ["As", "2d", "1/3", "2/3", 0.8308], ["P", "1b", 0, 0, 0.5]], "relaxed_in": "r²SCAN", "starting_structure": "a calculated one from the Open Quantum Materials Database"}, "values": {"plasma_frequency_eV": 2.68, "rms_fermi_velocity_1e5_m_per_s": 7.13, "resistivity_times_mean_free_path_1e-16_ohm_m2": 49.6, "lowest_plasma_frequency_eV": 2.67, "highest_plasma_frequency_eV": 2.68, "resistivity_times_mean_free_path_along_best_axis_1e-16_ohm_m2": 49.4, "resistivity_times_mean_free_path_along_worst_axis_1e-16_ohm_m2": 50.1}, "ground_state": {"method": "r²SCAN", "program": "dft", "energy_above_hull_meV_per_atom": 3, "magnetic_order": "none"}, "notes_on_the_results": {"notes": ["The plasma frequency is 2.68 eV in the ab plane and 2.67 along c, with a root mean square of 2.68. On their own k-mesh, these sums have 0.11 states per eV and atom at the Fermi level.", "The resistivity times λ is 49.4 × 10⁻¹⁶ Ω m² in the ab plane and 50.1 along c, with a harmonic mean of 49.6."]}, "run_times": {"this_property": ["r²SCAN single point with band energies, 2 runs (6 atoms, 450 k-points): 11 s (bands at 69 k-points) and 16 s (bands at 204 k-points) on 4 vCPUs (AMD EPYC).", "r²SCAN single point with band energies (6 atoms, 450 k-points, bands at 320 k-points): 7 s on 16 vCPUs (AMD EPYC).", "BoltzTraP2, band interpolation and Boltzmann transport, 2 runs (6 atoms, 4 bands): 5 s (204 irreducible k-points) and 7 s (69 irreducible k-points) on 4 vCPUs (AMD EPYC).", "Together these used 4.5 vCPU-minutes."]}}